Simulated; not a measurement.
{"formula": "Bi4MnS7", "space_group": "C2/m", "property": "effective masses", "method": {"name": "r²SCAN without spin–orbit coupling or phonons, as the bare bands' conductivity masses, averaged over each edge's carriers at 300 K", "program": "The DFT code and BoltzTraP2 26.3.1", "known_error": "We have no test on magnets, whose masses depend strongly on the functional."}, "notes": ["A carrier's mass is the harmonic mean over directions.", "The distance to the next band is the least at one k-point, among the states within 0.1 eV of the edge.", "The masses are averaged over magnetic domains.", "The moments are held in their order, which a real crystal may have lost at 300 K. Another order, even of nearly the same energy, can halve or double a heavy mass.", "The remaining notes are on the crystal's structure and ground state.", "A non-collinear magnetic order, of which none was calculated, may be lower.", "The ground state's two gaps alone don't show whether spin–orbit coupling has inverted the bands.", "Without spin–orbit coupling, the gap in r²SCAN of a compound of Pb, Bi or Po can be far wider than the real one, as it is in PbTe and Bi₂Te₃.", "With spin–orbit coupling a gap in r²SCAN is usually too narrow, unless the bands are inverted, so it needn't be nearer the real one than the gap without.", "r²SCAN can choose the wrong magnetic order, or give one to a crystal that really has none."], "caution": "Some of these results are doubtful; see the notes after them.", "values": {"electron_mass_mₑ": 0.26, "electron_masses_by_direction_mₑ": {"along b": 0.15, "along a": 0.26, "normal to the ab plane": 1.2}, "electron_density_of_states_mass_mₑ": 0.32, "effective_density_of_conduction_states_at_300_K_per_cm3": 4.6e+18, "distance_to_the_next_conduction_band_of_its_spin_eV": 0.37, "hole_mass_mₑ": 1.1, "hole_masses_by_direction_mₑ": {"at 2° from a": 0.72, "along b": 1.1, "at 2° from the normal to the ab plane": 2.3}, "hole_density_of_states_mass_mₑ": 1.3, "effective_density_of_valence_states_at_300_K_per_cm3": 3.7e+19, "distance_to_the_next_valence_band_of_its_spin_eV": 0.34}, "structure": {"cell": {"a": 12.922, "b": 3.978, "c": 11.991, "beta": 104.76}, "sites": [["Bi", "4i", 0.1204, 0, 0.4257], ["Bi", "4i", 0.3198, 0, 0.1595], ["Mn", "2a", 0, 0, 0], ["S", "2d", 0, 0.5, 0.5], ["S", "4i", 0.0317, 0, 0.8051], ["S", "4i", 0.2566, 0, 0.6403], ["S", "4i", 0.3516, 0, 0.9524]], "relaxed_in": "r²SCAN", "starting_structure": "a measured one from the Crystallography Open Database"}, "ground_state": {"method": "r²SCAN", "program": "dft", "energy_above_hull_meV_per_atom": 7, "magnetic_order": "antiferromagnetic"}, "notes_on_the_results": {"notes": ["Spin–orbit coupling, which is left out, takes much of r²SCAN's gap, so the real masses may be far from these, and even several times lighter.", "The magnetic cell is twice as large as the crystal's primitive cell. That folds the bands, so the next band can be the same one, brought from another wavevector."]}, "run_times": {"this_property": ["r²SCAN single point with band energies, 6 runs (24 atoms, 90 k-points, spin-polarised): from 46 s (bands at 46 k-points) to 10 min (bands at 277 k-points) on 16 vCPUs, summing to 26 min.", "BoltzTraP2, band interpolation and Boltzmann transport (24 atoms, 8 bands, 749 irreducible k-points): 33 s on 4 vCPUs (AMD EPYC).", "Together these used 7.0 vCPU-hours."]}}